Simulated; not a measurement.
{"formula": "Au3Zn13", "space_group": "Amm2", "property": "electric field gradients and quadrupole couplings", "method": {"name": "r²SCAN", "program": "dft", "known_error": "In our tests on 74 crystals, 83 quadrupole couplings of various elements lay typically 10% from the measured ones, and within 25% four times in five, though small ones can be far off."}, "notes": ["Spin–orbit coupling is left out, which can move the gradients at and beside Au. In our tests it moved some heavy elements' by next to nothing, and Bi's in Bi₂Se₃ by over half."], "caution": "Some of these results are doubtful; see the notes after them.", "structure": {"cell": {"a": 7.741, "b": 7.753, "c": 7.876}, "sites": [["Au", "2a", 0, 0, 0], ["Au", "4c", 0.2577, 0, 0.2795], ["Zn", "2a", 0, 0, 0.5228], ["Zn", "2b", 0.5, 0, 0.0192], ["Zn", "2b", 0.5, 0, 0.5294], ["Zn", "4c", 0.2531, 0, 0.7675], ["Zn", "4d", 0, 0.2457, 0.2616], ["Zn", "4e", 0.5, 0.2433, 0.7749], ["Zn", "8f", 0.2529, 0.2489, 0.024]], "relaxed_in": "r²SCAN", "starting_structure": "a calculated one from the Alexandria database"}, "values": {"sites": null}, "ground_state": {"method": "r²SCAN", "program": "dft", "energy_above_hull_meV_per_atom": 60, "magnetic_order": "none"}, "notes_on_the_results": {"notes": ["The gradients are for atoms at rest. Vzz is the tensor's principal value of largest size, in 10²¹ V/m², and η its asymmetry. C_Q is the size of eQVzz/h, for ¹⁹⁷Au, which has spin 3/2 and Q = +547 mb (Stone, IAEA, INDC(NDS)-0833, 2021). A site's number counts its element's sites in the structure's order. None is given as a value, since a gradient at Au didn't settle.", "The gradient at Au1 didn't settle, since its Vzz of about +0.84 changes by 0.53 on a coarser mesh of k-points.", "The gradient at Au2 didn't settle, since its Vzz of about +1.91 changes by 0.93 on a coarser mesh of k-points.", "Vzz at other sites: Zn1 +0.97, Zn2 +0.66, Zn3 +0.92 (with η = 0.95, so of unsure sign), Zn4 −1.69, Zn5 −1.38, Zn6 +0.71, Zn7 −1.62.", "At another element's site that isn't called unsure, a coarser mesh of k-points may change the gradient by up to a quarter, or by 0.04 × 10²¹ V/m² where it is small."]}, "run_times": {"this_property": ["r²SCAN single point with electric field gradients, 2 runs (16 atoms, 800 eV cutoff): 2.4 min (392 k-points) and 4.1 min (768 k-points) on 16 vCPUs (Intel Xeon)."]}}